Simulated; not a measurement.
{"formula": "Fe3O4", "space_group": "Fd-3m", "property": "relaxed structure and ground state", "method": {"name": "revPBE+D3", "program": "dft", "in_general": "The crystal is relaxed with density functional theory in a plane-wave PAW code, using revPBE+D3, with spin. That is revPBE, a GGA functional, with the D3(BJ) correction for dispersion forces. DFT starts from a learned potential's guess (PET-MAD or PET-OMat) where that lies near the starting structure, and from the starting structure too where the guess goes far. A few collinear magnetic orders are tried wherever a moment survives, and the relaxation keeps the starting symmetry unless such an order lowers it. All this is at 0 K, for perfectly ordered crystals, without zero-point energy, spin–orbit coupling or a Hubbard U.", "caveats": ["The ground state's runs didn't search the filling of the open d or f shell, so a state of lower energy, perhaps with a gap, may have been missed."]}, "caution": "Some of these results are doubtful; see the notes after them.", "structure": {"origin_choice": 2, "cell": {"a": 8.358}, "sites": [["Fe", "8a", 0.125, 0.125, 0.125], ["Fe", "16d", 0.5, 0.5, 0.5], ["O", "32e", 0.2544, 0.2544, 0.2544]], "relaxed_in": "revPBE+D3", "starting_structure": "a measured one from the Crystallography Open Database", "before_relaxation": {"space_group": "Fd-3m", "origin_choice": 2, "cell": {"a": 8.395}, "sites": [["Fe", "8a", 0.125, 0.125, 0.125], ["Fe", "16d", 0.5, 0.5, 0.5], ["O", "32e", 0.2546, 0.2546, 0.2546]]}}, "values": {"volume_Å3_per_atom": 10.42, "density_g_per_cm3": 5.27, "formation_energy_eV_per_atom": -1.232, "band_gap_eV": 0.0, "magnetic_order": "ferrimagnetic", "net_spin_moment_μB_per_formula_unit": 4.0, "largest_atomic_spin_moment_μB": 3.41}, "measured": ["Measured at 293 K: a = 8.395 Å (Gatta et al., Physics and Chemistry of Minerals, 2007; COD 9010939). The relaxed volume is 1.3% smaller. In the measured cell, the relaxed fractional coordinates put every atom within 0.01 Å of its measured place."], "notes_on_the_results": {"notes": ["Relaxed Fe₃O₄: space group Fd-3m, 14 atoms in the primitive cell, 10.42 Å³ per atom, 5.27 g/cm³", "Neighbours: Fe1 has 4 O at 1.87 Å [FeO₄ tetrahedron]. Fe2 has 6 O at 2.05 Å [FeO₆ octahedron]. O has 4 Fe (1 at 1.87 and 3 at 2.05 Å). The shortest Fe–Fe distance is 2.95 Å.", "Formation energy: −1.232 eV per atom, from ferromagnetic bcc Fe (space group Im-3m) and O₂ molecules.", "D3's coefficients for Fe aren't steady in this crystal. As its lengths go from 85% to 102%, their change moves D3's energy by 90 meV per atom, by the program s-dftd3. In our tests of HSE06+D3, crystals in which it moved by over 8 meV per atom typically came out 2% larger in volume than in r²SCAN+rVV10, and others 3% smaller. So this cell and its energy may be false.", "Magnetism: ferrimagnetic, with a net moment of 4.00 μB per formula unit (μ₀M = 0.639 T). Spins are parallel out to 2.95 Å, and opposed in all of the Fe1–Fe2 pairs at 3.46 Å and in none of the Fe1–Fe1 pairs at 3.62 Å. The moments within atomic spheres, whose radii are about 0.4 of each atom's shortest bond and so grow with it, are Fe1 −3.21, Fe2 3.41, O 0.08 μB.", "This is the lowest state found from 11 collinear starts. On the structure relaxed from parallel spins, rougher runs with fewer k-points give the states these energies in meV per Fe, by the share of pairs that are opposed: this order (none of Fe2–Fe2 at 3.01 Å and all of Fe1–Fe2 at 3.53 Å), −376; half of Fe2–Fe2 at 3.01 Å and 3/4 of Fe1–Fe2 at 3.53 Å, −273; none of Fe2–Fe2 at 3.01 Å and half of Fe1–Fe2 at 3.53 Å, −207; parallel, 0. With each relaxed and with the full k-points, this state lies 420 meV per Fe below parallel spins. The list leaves out further states, from −203 up.", "Band gap (revPBE+D3): none, so it is a metal. The density of states at the Fermi level, averaged over about 0.1 eV, is 0.45 per eV per atom. Its spin polarisation is 100%, in favour of the minority spin. It is a half-metal: the majority spin has a gap of 0.73 eV, with the Fermi level 0.35 eV above the gap's lower edge."], "on_the_method": {"caveats": ["D3's coefficients for Fe aren't steady in this crystal. As its lengths go from 85% to 102%, their change moves D3's energy by 90 meV per atom, by the program s-dftd3. In our tests of HSE06+D3, crystals in which it moved by over 8 meV per atom typically came out 2% larger in volume than in r²SCAN+rVV10, and others 3% smaller. So this cell and its energy may be false.", "D3's coefficients change steeply with this crystal's size, which may have given it a false cell, energy, modulus or magnetic order."]}}, "run_times": {"this_calculation": ["revPBE+D3 single point, 14 runs: from 3 s (14 atoms, 5×5×5 k-mesh, light settings) to 78 s (28 atoms, 64 k-points, spin-polarised, light settings) on 4 vCPUs, summing to 4.2 min.", "revPBE+D3 single point (28 atoms, 64 k-points, spin-polarised, light settings): 55 s on 16 vCPUs (Intel Xeon).", "revPBE+D3 relaxation (14 atoms, 7×7×7 k-mesh, spin-polarised, 6 steps): 21 s on 16 vCPUs (Intel Xeon).", "revPBE+D3 relaxation (14 atoms, 6×6×6 k-mesh, spin-polarised, 5 steps): 33 s on 4 vCPUs (AMD EPYC).", "revPBE+D3 single point with band energies (14 atoms, 9×9×9 k-mesh, bands at 68 k-points, spin-polarised): 13 s on 16 vCPUs (AMD EPYC).", "revPBE+D3 single point with band energies (14 atoms, 9×9×9 k-mesh, bands at 2 k-points, spin-polarised): 45 s on 4 vCPUs (Intel Xeon).", "s-dftd3, D3 dispersion energies at several volumes (14 atoms): 1 s on 4 vCPUs (Intel Xeon).", "Together these used 46 vCPU-minutes."]}}